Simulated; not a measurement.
{"series": "dissociative adsorption, as the site changes (reaction: PH₃(g) → PH₂* + H*; crystal: Si; face: (110); cover of the other sites: H)", "what_changes": "the site", "about": "These values are gathered from the members' own records, and the series may have further members that aren't given here. A pair of members is compared in the methods that have both. The methods disagree on it if two put it in opposite orders, each by more than any stated margin, and it's otherwise too close to tell if one is within that margin. Signs are counted likewise. A percentage is null where the mean size is within the margin. Agreement between methods doesn't show that they're right.", "quantities": [{"quantity": "the adsorption energy, in eV", "methods_and_checks": [{"for": ["at two bonded surface atoms (bare Si and bare Si)"], "about": "Plane-wave PAW DFT on slabs in the DFT code, with no zero-point terms. A learned potential proposed the structures, r²SCAN+rVV10 converged them, and any other method is a single point on those. This sort of step missed our check against measurements. Against 3 measured activation energies of hydrides' and HCl's sticking on Si(001) and Ge(001), with zero-point terms added and the lowest of our mechanisms for each, r²SCAN+rVV10 was off by 0.33 eV on average (98% of their mean size), and too low in each. On the same structures the error was 0.26 eV (77%) in HSE06-D3(BJ), 0.21 eV (62%) in rev-vdW-DF2, 0.19 eV (57%) in RPBE. An apparent activation energy of sticking is only a rough measure of the saddle's energy from the gas. RPBE has no dispersion term, so can put a state that dispersion binds, as it does a large adsorbed molecule, far too high. The methods' agreement is therefore also counted without it. A value “on a cluster” is a hybrid's on the slab, corrected to the named method on a cluster that is cut from it, and so isn't independent of that hybrid's."}, {"for": ["at two top atoms that face each other across a trough (bare Si and bare Si)"], "about": "Plane-wave PAW DFT on slabs in the DFT code, with no zero-point terms. A learned potential proposed the structures, r²SCAN+rVV10 converged them, and any other method is a single point on those. This sort of step missed our check against measurements. Against 3 measured activation energies of hydrides' and HCl's sticking on Si(001) and Ge(001), with zero-point terms added and the lowest of our mechanisms for each, r²SCAN+rVV10 was off by 0.33 eV on average (98% of their mean size), and too low in each. On the same structures the error was 0.26 eV (77%) in HSE06-D3(BJ), 0.21 eV (62%) in rev-vdW-DF2, 0.19 eV (57%) in RPBE. An apparent activation energy of sticking is only a rough measure of the saddle's energy from the gas. RPBE has no dispersion term, so can put a state that dispersion binds, as it does a large adsorbed molecule, far too high. The methods' agreement is therefore also counted without it."}], "members": [{"member": "at two bonded surface atoms (bare Si and bare Si)", "r²SCAN+rVV10": -1.12, "CCSD(T) on a cluster": -1.06, "HSE06-D3(BJ)": -1.24, "rev-vdW-DF2": -0.97, "RPBE": -0.47, "ωB97M-V on a cluster": -1.09}, {"member": "at two top atoms that face each other across a trough (bare Si and bare Si)", "r²SCAN+rVV10": -0.97, "HSE06-D3(BJ)": -1.17, "rev-vdW-DF2": -1.04, "RPBE": -0.5, "ωB97M-V": -1.21}], "agreement": {"margin": 0.03, "all methods but CCSD(T) on a cluster and RPBE and ωB97M-V on a cluster": {"on_each_member's_sign": {"agree": 2, "disagree": 0}, "on_each_pair's_order": {"agree": 0, "disagree": 1}}, "all methods": {"on_each_member's_sign": {"agree": 2, "disagree": 0}, "on_each_pair's_order": {"agree": 0, "disagree": 1}}, "HSE06-D3(BJ) against r²SCAN+rVV10": {"on_each_member's_sign": {"agree": 2, "disagree": 0}, "on_each_pair's_order": {"agree": 1, "disagree": 0}, "mean_difference": -0.16, "mean_absolute_difference_as_percent_of_the_mean_size": 15.3, "mean_absolute_difference_in_changes_between_members_as_percent_of_their_mean_size": 53.3}, "rev-vdW-DF2 against r²SCAN+rVV10": {"on_each_member's_sign": {"agree": 2, "disagree": 0}, "on_each_pair's_order": {"agree": 0, "disagree": 1}, "mean_difference": 0.04, "mean_absolute_difference_as_percent_of_the_mean_size": 10.5, "mean_absolute_difference_in_changes_between_members_as_percent_of_their_mean_size": 146.7}, "RPBE against r²SCAN+rVV10": {"on_each_member's_sign": {"agree": 2, "disagree": 0}, "on_each_pair's_order": {"agree": 0, "disagree": 0, "too_close_to_tell": 1}, "mean_difference": 0.56, "mean_absolute_difference_as_percent_of_the_mean_size": 53.6, "mean_absolute_difference_in_changes_between_members_as_percent_of_their_mean_size": 120.0}}}, {"quantity": "the reaction energy, in eV", "methods_and_checks": [{"for": ["at two bonded surface atoms (bare Si and bare Si)"], "about": "Plane-wave PAW DFT on slabs in the DFT code, with no zero-point terms. A learned potential proposed the structures, r²SCAN+rVV10 converged them, and any other method is a single point on those. This sort of step missed our check against measurements. Against 3 measured activation energies of hydrides' and HCl's sticking on Si(001) and Ge(001), with zero-point terms added and the lowest of our mechanisms for each, r²SCAN+rVV10 was off by 0.33 eV on average (98% of their mean size), and too low in each. On the same structures the error was 0.26 eV (77%) in HSE06-D3(BJ), 0.21 eV (62%) in rev-vdW-DF2, 0.19 eV (57%) in RPBE. An apparent activation energy of sticking is only a rough measure of the saddle's energy from the gas. RPBE has no dispersion term, so can put a state that dispersion binds, as it does a large adsorbed molecule, far too high. The methods' agreement is therefore also counted without it. A value “on a cluster” is a hybrid's on the slab, corrected to the named method on a cluster that is cut from it, and so isn't independent of that hybrid's."}, {"for": ["at two top atoms that face each other across a trough (bare Si and bare Si)"], "about": "Plane-wave PAW DFT on slabs in the DFT code, with no zero-point terms. A learned potential proposed the structures, r²SCAN+rVV10 converged them, and any other method is a single point on those. This sort of step missed our check against measurements. Against 3 measured activation energies of hydrides' and HCl's sticking on Si(001) and Ge(001), with zero-point terms added and the lowest of our mechanisms for each, r²SCAN+rVV10 was off by 0.33 eV on average (98% of their mean size), and too low in each. On the same structures the error was 0.26 eV (77%) in HSE06-D3(BJ), 0.21 eV (62%) in rev-vdW-DF2, 0.19 eV (57%) in RPBE. An apparent activation energy of sticking is only a rough measure of the saddle's energy from the gas. RPBE has no dispersion term, so can put a state that dispersion binds, as it does a large adsorbed molecule, far too high. The methods' agreement is therefore also counted without it."}], "members": [{"member": "at two bonded surface atoms (bare Si and bare Si)", "r²SCAN+rVV10": -2.45, "CCSD(T) on a cluster": -2.46, "HSE06-D3(BJ)": -2.51, "rev-vdW-DF2": -2.21, "RPBE": -1.73, "ωB97M-V on a cluster": -2.46}, {"member": "at two top atoms that face each other across a trough (bare Si and bare Si)", "r²SCAN+rVV10": -2.5, "HSE06-D3(BJ)": -2.63, "rev-vdW-DF2": -2.48, "RPBE": -1.97, "ωB97M-V": -2.87}], "agreement": {"margin": 0.03, "all methods but CCSD(T) on a cluster and RPBE and ωB97M-V on a cluster": {"on_each_member's_sign": {"agree": 2, "disagree": 0}, "on_each_pair's_order": {"agree": 1, "disagree": 0}}, "all methods": {"on_each_member's_sign": {"agree": 2, "disagree": 0}, "on_each_pair's_order": {"agree": 1, "disagree": 0}}, "HSE06-D3(BJ) against r²SCAN+rVV10": {"on_each_member's_sign": {"agree": 2, "disagree": 0}, "on_each_pair's_order": {"agree": 1, "disagree": 0}, "mean_difference": -0.095, "mean_absolute_difference_as_percent_of_the_mean_size": 3.8, "mean_absolute_difference_in_changes_between_members_as_percent_of_their_mean_size": 140.0}, "rev-vdW-DF2 against r²SCAN+rVV10": {"on_each_member's_sign": {"agree": 2, "disagree": 0}, "on_each_pair's_order": {"agree": 1, "disagree": 0}, "mean_difference": 0.13, "mean_absolute_difference_as_percent_of_the_mean_size": 5.3, "mean_absolute_difference_in_changes_between_members_as_percent_of_their_mean_size": 440.0}, "RPBE against r²SCAN+rVV10": {"on_each_member's_sign": {"agree": 2, "disagree": 0}, "on_each_pair's_order": {"agree": 1, "disagree": 0}, "mean_difference": 0.625, "mean_absolute_difference_as_percent_of_the_mean_size": 25.3, "mean_absolute_difference_in_changes_between_members_as_percent_of_their_mean_size": 380.0}}}]}